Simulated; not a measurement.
{"formula": "TlAgPdF6", "space_group": "P4_2nm", "property": "relaxed structure and formation energy", "method": {"name": "r²SCAN", "program": "our DFT code", "known_error": "On oxides and halides in our tests, it missed measured formation enthalpies by 0.07 eV per atom and volumes by 1% on average. Its competing phases and elements may have used any of our builds. Put on one zero, their energies agreed within 0.13 meV per atom in nine of ten, but about one magnetic run in fifty ended in another state."}, "notes": ["A learned potential took the relaxation's first steps, and DFT finished it. No distortion of lower symmetry was looked for, except any that an order of spins or orbitals brings, so the crystal may be unstable against one.", "The values with spin–orbit coupling rest on a further run, with no atom moved. All the others leave it out. In our tests on six compounds, our DFT code and VASP differed by 0.01 eV per atom on average in the coupling's effect on the formation energy.", "The hull is built from a list of measured and predicted phases of these elements, in the same method. Most of those were relaxed by a learned potential and then loosely by DFT, which in a few left the potential's cell as it was.", "In our tests the cohesive energies of 22 transition metals missed by 0.4 eV per atom on average, and a compound carries its elements' errors in proportion.", "Without spin–orbit coupling, which lowers free atoms of Tl, Pb, Bi and Po, the cohesive energy is too high.", "A label such as F1 counts that element's sites, in the structure's order.", "Our list of phases has no other structure of this formula, so none was compared.", "r²SCAN puts Cu's and Ag's filled d levels too high, so such a compound's gap is typically 1 to 2 eV too narrow, and can close."], "values": {"formation_energy_eV_per_atom": -1.573, "energy_above_hull_meV_per_atom": 63, "cohesive_energy_eV_per_atom": 3.16, "band_gap_eV": 1.1, "gap_is_direct": false, "least_direct_gap_eV": 1.14, "density_g_per_cm3": 5.74, "volume_Å3_per_atom": 17.12, "magnetic_order": "none", "formation_energy_with_spin_orbit_eV_per_atom": -1.553, "band_gap_with_spin_orbit_eV": 1.07, "least_direct_gap_with_spin_orbit_eV": 1.11, "dimensions_of_bonding": 3, "is_polar": true, "nearest_neighbours_Å": {"Pd–F": 1.93, "Ag–F": 2.42, "Tl–F": 2.56}, "neighbours": {"Tl": "6 F (2 at 2.56, 2 at 2.58 and 2 at 2.67 Å) [TlF₆ octahedron, angles 64 to 102°]", "Ag": "6 F (2 at 2.42, 2 at 2.45 and 2 at 2.52 Å)", "Pd": "6 F (2 at 1.93, 2 at 1.94 and 2 at 1.95 Å) [PdF₆ octahedron, angles 82 to 93°]", "F1": "1 Pd at 1.93 Å, 1 Ag at 2.52 Å and 1 Tl at 2.56 Å", "F2": "1 Pd at 1.95 Å, 1 Ag at 2.42 Å and 1 Tl at 2.67 Å", "F3": "1 Pd at 1.94 Å, 1 Ag at 2.45 Å and 1 Tl at 2.58 Å"}, "shortest_distances_of_other_pairs_Å": {"Tl–Ag": 3.37, "Tl–Pd": 3.6, "Ag–Pd": 3.64}, "lowest_mixture_of_other_formulas": [{"formula": "TlAg2F5", "space_group": "Pnma", "share_of_atoms": 0.296, "formation_energy_eV_per_atom": -1.617, "structure_is_from": "Alexandria"}, {"formula": "PdF2", "space_group": "Pa-3", "share_of_atoms": 0.278, "formation_energy_eV_per_atom": -1.412, "structure_is_from": "the Materials Project"}, {"formula": "Tl2F5", "space_group": "P6_3mc", "share_of_atoms": 0.259, "formation_energy_eV_per_atom": -2.025, "structure_is_by_analogy": true}, {"formula": "Ag2PdF6", "space_group": "P4_2/mnm", "share_of_atoms": 0.167, "formation_energy_eV_per_atom": -1.435, "structure_is_from": "OQMD"}], "energy_above_that_mixture_meV_per_atom": 63}, "structure": {"cell": {"a": 5.389, "c": 10.61}, "sites": [["Tl", "2a", 0, 0, 0], ["Ag", "2a", 0, 0, 0.3175], ["Pd", "2a", 0, 0, 0.6605], ["F", "4c", 0.1661, 0.1661, 0.5228], ["F", "4c", 0.186, 0.186, 0.7863], ["F", "4c", 0.2453, 0.2453, 0.1677]], "relaxed_in": "r²SCAN", "before_relaxation": {"source": "a calculated one from the Alexandria database", "space_group": "P4_2nm", "cell": {"a": 5.471, "c": 10.719}, "sites": [["Tl", "2a", 0, 0, 0], ["Ag", "2a", 0, 0, 0.3161], ["Pd", "2a", 0, 0, 0.6589], ["F", "4c", 0.1667, 0.1667, 0.5188], ["F", "4c", 0.1843, 0.1843, 0.788], ["F", "4c", 0.2426, 0.2426, 0.1649]]}}, "notes_on_the_results": {"notes": ["Through its 6 F, Tl shares edges with 1 Ag and 1 Pd, and corners with 4 Ag and 4 Pd. Through its 6 F, Ag shares edges with 1 Tl and 1 Pd, and corners with 4 Tl and 4 Pd. Through its 6 F, Pd shares edges with 1 Tl and 1 Ag, and corners with 4 Tl and 4 Ag.", "The formation energy is relative to hcp Tl, fcc Ag, fcc Pd (ferromagnetic in r²SCAN, unlike the real metal; the moments lower that metal by about 10 meV per Pd atom) and F₂ molecules.", "The PdF₂ in the mixture lies 2 meV per atom below its usual form, which is in space group P4_2/mnm (COD 2310524).", "No moments survive from a start with parallel spins.", "The band gap is indirect, from a point near k = (0.5, 0.17, 0.5) to a point near k = (0.3, 0.3, 0.45). At their nearest, the two edges' k-points lie 0.28 Å⁻¹ apart. The least direct gap lies at a point near k = (0.32, 0.3, 0.5). Here k is in the reciprocal axes of the conventional cell."]}, "run_times": {"relaxation_and_ground_state": ["The learned potential PET-MAD, first guess at the structure, which DFT may not use (18 atoms): 12 s on 4 vCPUs (AMD EPYC).", "Our DFT code, r²SCAN single point, 2 runs (18 atoms): 14 s (18 k-points) and 25 s (36 k-points, spin-polarised) on 4 vCPUs (Intel Xeon).", "Our DFT code, r²SCAN relaxation, 2 runs (18 atoms): 11 s (128 k-points, 2 steps) and 16 s (64 k-points, 7 steps) on 16 vCPUs (Intel Xeon).", "Our DFT code, r²SCAN single point with band energies (18 atoms, 36 k-points, bands at 45 k-points): 13 s on 16 vCPUs (Intel Xeon).", "Our DFT code, r²SCAN single point with band energies, 2 runs (18 atoms, 36 k-points): 20 s (bands at 20 k-points) and 46 s (bands at 34 k-points) on 4 vCPUs (Intel Xeon).", "Our DFT code, r²SCAN+SOC single point with band energies (18 atoms, 18 k-points, bands at 15 k-points): 18 s on 16 vCPUs (Intel Xeon).", "Together these used 23 vCPU-minutes."]}}